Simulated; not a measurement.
{"formula": "BiGaSe3", "space_group": "Ama2", "property": "dielectric response", "method": {"name": "r²SCAN perturbation theory for the field, and r²SCAN+rVV10 finite displacements for the vibrations, at 0 K", "program": "dft", "known_error": "In our tests of r²SCAN on salts of Pb or Bi, without spin–orbit coupling, the static permittivity was typically 17% from the measured one and up to 68% (12 crystals), and no electronic permittivity under 10 was compared with a measurement."}, "notes": ["r²SCAN can greatly overstate the polar distortion of a salt of Pb or Bi, and the frequencies and the static permittivity may then be well off.", "The indices and the reflectance, at normal incidence, hold well below the gap and above the vibrations, and the polarisability is by Clausius and Mossotti's relation. A single permittivity is a mean over directions, and the single index and the reflectance follow from the mean electronic permittivity. The principal indices are listed lowest first, and the birefringence is their spread.", "Tensors have x along a and y in the plane of a and b, and a Born tensor is that of the atom at its site's listed position, with a row for each direction of the field. An element's sites are numbered in the structure's order.", "The listed frequencies are harmonic, at Γ and transverse, with each degenerate set given once. Stability away from Γ wasn't calculated.", "The remaining notes are on the crystal's structure and ground state.", "Without spin–orbit coupling, the gap in r²SCAN+rVV10 of a compound of Pb, Bi or Po can be far wider than the real one, as it is in PbTe and Bi₂Te₃.", "With spin–orbit coupling a gap in r²SCAN+rVV10 is usually too narrow, so it needn't be nearer the real one than the gap without."], "caution": "Some of these results are doubtful; see the notes after them.", "values": {"static_permittivity": 16.7, "electronic_permittivity": 8.37, "ionic_permittivity": 8.3, "refractive_index": 2.89, "principal_refractive_indices": [2.597, 2.968, 3.092], "birefringence": 0.495, "reflectance_below_the_gap": 0.237, "electronic_polarisability_Å3_per_formula_unit": 24.5, "static_permittivity_tensor": [[24.2, 0, 0], [0, 8.63, 0], [0, 0, 17.2]], "electronic_permittivity_tensor": [[9.56, 0, 0], [0, 6.74, 0], [0, 0, 8.81]], "born_charges_e": [{"site": "Bi", "mean": 4.21, "tensor": [[5.48, 0, 0], [0, 3.04, 0.2], [0, 0.25, 4.11]]}, {"site": "Ga", "mean": 2.49, "tensor": [[2.77, 0, 0], [0, 1.02, -0.1], [0, -0.83, 3.66]]}, {"site": "Se1", "mean": -2.0, "tensor": [[-2.59, 0, 0], [0, -1.16, -0.74], [0, -0.73, -2.25]]}, {"site": "Se2", "mean": -2.51, "tensor": [[-2.81, 0, 0], [0, -2.22, -0.6], [0, -0.92, -2.51]]}, {"site": "Se3", "mean": -2.18, "tensor": [[-2.85, 0, 0], [0, -0.69, -0.63], [0, -0.79, -3.01]]}], "infrared_active_frequencies_cm-1": [28, 52, 59, 62, 66, 93, 100, 101, 132, 136, 136, 141, 145, 177, 178, 187, 189, 190, 231, 239, 273, 275], "permittivity_that_each_adds": [0.0, 0.51, 0.02, 0.1, 1.02, 0.06, 0.02, 2.83, 0.44, 1.68, 0.02, 0.22, 0.02, 0.09, 0.08, 0.58, 0.02, 0.04, 0.14, 0.08, 0.3, 0.03], "other_optical_frequencies_cm-1": [15, 65, 98, 131, 191], "highest_polar_longitudinal_frequency_cm-1": 291}, "structure": {"cell": {"a": 4.016, "b": 22.262, "c": 6.473}, "sites": [["Bi", "4b", 0.25, 0.162, 0], ["Ga", "4b", 0.25, 0.3841, 0.0516], ["Se", "4b", 0.25, 0.0681, 0.7096], ["Se", "4b", 0.25, 0.2865, 0.2119], ["Se", "4b", 0.25, 0.4114, 0.6987]], "relaxed_in": "r²SCAN+rVV10", "starting_structure": "a calculated one from the Alexandria database"}, "ground_state": {"method": "r²SCAN+rVV10", "program": "dft", "energy_above_hull_meV_per_atom": 35, "magnetic_order": "none"}, "notes_on_the_results": {"notes": ["Light that passes straight through the layers has indices of 2.968 and 3.092, which differ by 0.124.", "For a field straight across the layers the static permittivity is 8.63. Of the 8.30 that the ions add to the mean permittivity, 2.83 comes from the vibration at 101 cm⁻¹ (kinetic energy 79% Se and 14% Bi), 1.68 from that at 136 cm⁻¹ (66% Se and 32% Bi) and 1.02 from that at 66 cm⁻¹ (40% Bi, 31% Ga and 29% Se). The lowest vibration that adds 0.1 or more is at 52 cm⁻¹ (47% Se and 46% Bi), and adds 0.51. The polar vibrations' mean frequency, weighted by what each adds and taken over inverse squares, is 96 cm⁻¹.", "The lowest optical vibration's kinetic energy is 49% Bi and 42% Se, and the highest one's 62% Ga and 37% Se.", "The lowest frequency is too near zero to tell whether the crystal would distort, since for such a vibration a real one under 20 cm⁻¹ can't be told from an imaginary one.", "In this method a strain lowers the structure's energy, so it is mechanically unstable, and these values are for it undistorted."]}, "run_times": {"this_property": ["r²SCAN+rVV10 finite-difference Γ-point phonons with their ground state (10 atoms, 60 k-points): 8 s on one H100 GPU.", "r²SCAN DFPT permittivity and Born charges with their ground state (10 atoms, 60 k-points, further k-points of its own for the field's response): 2.3 min on 4 vCPUs (AMD EPYC).", "Together these used 9.2 vCPU-minutes and 8 s of an H100."]}}